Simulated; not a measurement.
{"formula": "LaAgTeS", "space_group": "R-3m", "property": "surface energy and band edges", "of": {"face": "(1 0 -1 7)", "termination": "S, with Te at 0.30 Å beneath it as cut"}, "method": {"name": "r²SCAN+rVV10 on a slab, with HSE06 for the band edges that are marked so", "program": "dft", "known_error": "In our tests on ten faces, ionisation energies were on average 0.4 eV off in HSE06 and 0.8 in r²SCAN, and up to 1.1 and 1.7 too low (MgO), and seven faces' affinities 0.3 and 0.4 eV off on average, and up to 0.9 and 1.2; the surface energy is untested."}, "notes": ["The band edges are the crystal's own, and leave out the face's states in the gap.", "The cut breaks 5.7 Ag–Te (2.85 to 2.89 Å), 2.8 La–S (2.82 Å) and 2.8 La–Te (3.40 Å) bonds per nm², besides 2.8 Ag–Ag (3.27 Å) contacts, for the two new faces together.", "The slab is bare and stoichiometric. A learned potential (PET-OMat) chose its cut and starting positions, from which r²SCAN+rVV10 relaxed it, with its middle held. A reconstruction may have been missed.", "The remaining notes are on the crystal's structure and ground state.", "r²SCAN+rVV10 puts Cu's and Ag's filled d levels too high, so such a compound's gap is typically 0.6 to 1.1 eV too narrow, and can close.", "With spin–orbit coupling a gap in r²SCAN+rVV10 is usually too narrow, so it needn't be nearer the real one than the gap without."], "caution": "Some of these results are doubtful; see the notes after them.", "structure": {"cell": {"a": 4.676, "c": 35.118}, "sites": [["Ag", "6c", 0, 0, 0.1928], ["La", "6c", 0, 0, 0.3861], ["Te", "6c", 0, 0, 0.1115], ["S", "6c", 0, 0, 0.3034]], "relaxed_in": "r²SCAN+rVV10", "starting_structure": "a calculated one from the Alexandria database", "slab": {"atoms": 48, "thickness_A": 18.9, "surface_cell": {"a": 4.68, "b": 15.22, "gamma": 98.8}}}, "values": {"surface_energy_J_per_m2": 0.5, "ionisation_energy_eV": 5.41, "electron_affinity_eV": 3.5, "ionisation_energy_hse06_eV": 5.63, "electron_affinity_hse06_eV": 3.21, "gap_at_face_eV": 1.71, "filled_surface_states_above_valence_top_eV": 0.19, "tensile_surface_stress_averaged_over_directions_N_per_m": 0.4, "outer_atoms_move_out_from_slab_middle_A": {"S": 0.09}}, "ground_state": {"method": "r²SCAN+rVV10", "program": "dft", "energy_above_hull_meV_per_atom": 14, "magnetic_order": "none"}, "notes_on_the_results": {"notes": ["Relaxing moves Ag atoms by up to 1.2 Å, so the values are of a face that has rearranged, and may no longer end as it was cut.", "The surface stress isn't converged with thickness: a thinner slab gives 0.2 N/m.", "The values leave out spin–orbit coupling, which takes the crystal's gap from 1.91 to 1.71 eV, and can move both band edges.", "Another cut of this face gives 0.58 J/m²."]}, "run_times": {"this_property": ["The learned potential PET-OMat, first guess at the structure, which DFT may not use (8 atoms): 12 s on 4 vCPUs (AMD EPYC).", "The learned potential PET-OMat, screening and relaxations of candidate slabs, 3 runs (at most 128 atoms): from 54 s (1 face) to 2.9 min (13 faces) on 16 vCPUs (AMD EPYC), summing to 4.7 min.", "r²SCAN+rVV10 relaxation in a fixed cell (8 atoms, 16 k-points, cell with vacuum, 5 steps): 38 s on 4 vCPUs (Intel Xeon).", "r²SCAN+rVV10 relaxation in a fixed cell, 7 runs (cell with vacuum): from 13 s (16 atoms, 16 k-points, 5 steps) to 93 s (48 atoms, 8 k-points, 8 steps) on 16 vCPUs (AMD EPYC), summing to 6.3 min.", "r²SCAN+rVV10 single point, 9 runs: from 4 s (8 atoms, 9 k-points, cell with vacuum) to 44 s (8 atoms, 80 k-points) on 4 vCPUs, summing to 2.8 min.", "r²SCAN+rVV10 single point, 6 runs (10 k-points, cell with vacuum): from 15 s (24 atoms) to 41 s (48 atoms) on 16 vCPUs (AMD EPYC), summing to 2.7 min.", "r²SCAN+rVV10 single point with band energies, 4 runs (cell with vacuum): from 10 s (16 atoms, 25 k-points, bands at 12 k-points) to 99 s (48 atoms, 10 k-points, bands at 18 k-points) on 16 vCPUs (AMD EPYC), summing to 4.2 min.", "r²SCAN+rVV10 single point with band energies (8 atoms, 49 k-points, bands at 1 k-point): 18 s on 4 vCPUs (Intel Xeon).", "HSE06 single point with band energies (8 atoms, 49 k-points, bands at 2 k-points): 24 s on 16 vCPUs (AMD EPYC).", "HSE06 single point, 4 runs (cell with vacuum): from 13 s (8 atoms, 9 k-points) to 58 s (32 atoms, 3 k-points) on 16 vCPUs (AMD EPYC), summing to 2.7 min.", "Together these used 5.9 vCPU-hours.", "These runs were for 4 cuts of its faces together."]}}